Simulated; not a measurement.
{"formula": "CaZrFe2Si2C", "space_group": "Cm", "property": "Bader charges", "method": {"name": "r²SCAN, with Bader's analysis of the density", "program": "our DFT code", "known_error": "In our tests on over 100 crystals, our DFT code's and VASP's mean charges of an element differed by 0.01 e in the median, and by about 0.3 e at most, in perchlorates, where our DFT code's match a calculation with all the electrons."}, "notes": ["Sites are numbered by element in the order of the structure's list, and are given only where an element's atoms differ by 0.05 e or more.", "A Bader charge is not an oxidation state: in a salt it's usually smaller, and in an alloy it also counts how the atoms share the space.", "Our own script averages the atoms' charges, and gives any maximum of the density on a bond between two like atoms of a non-metal or metalloid to those atoms.", "Electrons between the atoms, as in an electride, count as an atom's unless the density has a maximum there.", "The remaining notes are on the crystal's structure and ground state.", "r²SCAN puts the magnetic metals Cr, Fe and Co too low in energy beside many of their compounds, so one that has been made can seem unstable, most of all where that element is among its competing phases.", "r²SCAN can give a metal moments that are too large, or that the real one lacks, and can choose the wrong order."], "caution": "The crystal's structure or ground state is in some doubt; see the notes after the results.", "values": {"mean_charges_e": {"Ca": 1.35, "Zr": 1.71, "Fe": -0.12, "Si": -0.67, "C": -1.48}, "charges_of_unlike_sites_e": {"Si1": -0.61, "Si2": -0.72}, "mean_basin_volumes_Å3": {"Ca": 12.0, "Zr": 14.5, "Fe": 13.2, "Si": 18.7, "C": 13.1}}, "structure": {"cell": {"a": 10.487, "b": 3.84, "c": 6.652, "beta": 129.39}, "sites": [["Ca", "2a", 0, 0, 0], ["Zr", "2a", 0.1223, 0, 0.5846], ["Fe", "2a", 0.3627, 0, 0.1974], ["Fe", "2a", 0.7698, 0, 0.3972], ["Si", "2a", 0.41, 0, 0.5872], ["Si", "2a", 0.7168, 0, -0.0062], ["C", "2a", 0.5745, 0, 0.3275]], "relaxed_in": "r²SCAN", "starting_structure": "a calculated one from the Open Quantum Materials Database"}, "ground_state": {"method": "r²SCAN", "program": "our DFT code", "energy_above_hull_meV_per_atom": 128, "magnetic_order": "antiferromagnetic"}, "notes_on_the_results": {"notes": ["The remaining notes are on the crystal's structure and ground state.", "In its magnetic order, a distortion shifts atoms by up to 0.01 Å, which is averaged out in the structure that is given."]}, "run_times": {"this_property": ["Our DFT code, r²SCAN single point with Bader charges (14 atoms, 576 k-points, spin-polarised): 5.2 min on 16 vCPUs (AMD EPYC)."]}}